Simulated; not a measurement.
{"formula": "Mo3Te2S4", "space_group": "P3m1", "property": "band gap", "method": {"name": "HSE06, without phonons or spin–orbit coupling, but for the values that name the coupling", "program": "dft", "known_error": "In our tests HSE06 closed several narrow gaps, of up to 0.3 eV, and an optical one of 0.75 eV. A zero can also be false where the real crystal has a lower symmetry."}, "notes": ["The calculation keeps the crystal's symmetry, so it could miss a gap that needs orbitals or charges to order, or atoms to pair."], "caution": "The crystal's structure or ground state is in some doubt; see the notes after the results.", "structure": {"cell": {"a": 3.283, "c": 20.191}, "sites": [["Mo", "1a", 0, 0, 0], ["Mo", "1a", 0, 0, 0.3635], ["Mo", "1b", "1/3", "2/3", 0.667], ["Te", "1b", "1/3", "2/3", 0.0941], ["Te", "1b", "1/3", "2/3", 0.9058], ["S", "1a", 0, 0, 0.5917], ["S", "1a", 0, 0, 0.7424], ["S", "1b", "1/3", "2/3", 0.2881], ["S", "1b", "1/3", "2/3", 0.4388]], "relaxed_in": "r²SCAN+rVV10", "starting_structure": "a calculated one from the Alexandria database"}, "values": {"band_gap_eV": 0.0, "band_gap_with_spin_orbit_eV": 0.0}, "ground_state": {"method": "r²SCAN+rVV10", "program": "dft", "energy_above_hull_meV_per_atom": 84, "band_gap_eV": 0.0, "band_gap_with_spin_orbit_eV": 0.0, "magnetic_order": "none"}, "notes_on_the_results": {"notes": ["The bands touch, cross or nearly do, so any gap is under 0.05 eV.", "The band edges aren't followed once the gap has closed, so how far the bands overlap or have crossed is unknown.", "When HSE06 is made self-consistent with spin–orbit coupling, any gap is still under 0.05 eV.", "The remaining notes are on the crystal's structure and ground state.", "The ground state's bands, in r²SCAN+rVV10, touch or overlap only slightly, and that functional can close a real gap."]}, "run_times": {"this_property": ["HSE06 single point with band energies (9 atoms, 144 k-points, bands at 3 k-points): 57 s on 16 vCPUs (AMD EPYC).", "HSE06 single point (9 atoms, 144 k-points): 25 s on 16 vCPUs (AMD EPYC).", "HSE06+SOC single point with band energies (9 atoms, 144 k-points, bands at 2 k-points): 4.5 min on 32 vCPUs (AMD EPYC).", "Together these used 2.8 vCPU-hours."]}}